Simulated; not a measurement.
{"formula": "C16H14N2O3", "space_group": "P-1", "property": "orbital make-up of the electronic states", "method": {"name": "r²SCAN+rVV10, with Löwdin's projections of the states", "program": "our DFT code", "known_error": "In our tests on 61 crystals, our DFT code and VASP agreed within 0.05 eV on a centre and 1 point on a share nine times in ten, but another choice of orbitals often changes a share by 10 to 60% of itself, and typically moves a centre by 0.1 eV, or by 0.3 for an early metal's d and 0.7 for a metal's p."}, "notes": ["Our DFT code projects the states on free atoms' orbitals, made orthogonal by Löwdin's method, and our own script averages over energy, so counts and shares are approximate.", "A shell's centre is the mean energy of the middle 80% of its filled states, over all its element's atoms, and its marks are the means around their 10% and 90% points. Its count includes its share of the bonds, so a formally empty shell has one too.", "What a shell has below the lowest energy that is counted, as in the 2s bands of N, O and F, is left out, so its count can be short.", "Energies are from the valence-band top, and states are counted down to −12 eV. A shell may have gaps between its marks, so its centre is a mean and needn't be a level. Weight in a distant band can pull a mark far out, and the centre too.", "The shares of the highest filled and the lowest empty state are means over any states that are degenerate with them. Those within 0.3 eV can differ, since a flatter band nearby can outweigh that state.", "The rest of the states lies in shells that aren't named, such as most elements' outer s, or in no orbital, as between the atoms.", "The remaining notes are on the crystal's structure and ground state.", "In a crystal of molecules, the gap in r²SCAN+rVV10 was typically 35 to 45% narrower than by G₀W₀ in our tests."], "structure": {"cell": {"a": 6.096, "b": 6.588, "c": 16.682, "alpha": 92.79, "beta": 99.57, "gamma": 99.15}, "sites": [["C", "2i", -0.0084, 0.2252, 0.2218], ["C", "2i", 0.0072, 0.2714, 0.9047], ["C", "2i", 0.0559, 0.9273, 0.132], ["C", "2i", 0.0808, 0.9879, 0.8208], ["C", "2i", 0.0908, 0.692, 0.4356], ["C", "2i", 0.1055, 0.7015, 0.3536], ["C", "2i", 0.2104, 0.3903, 0.8942], ["C", "2i", 0.2835, 0.1076, 0.8116], ["C", "2i", 0.2947, 0.7227, 0.4886], ["C", "2i", 0.3141, 0.7417, 0.3274], ["C", "2i", 0.3496, 0.3083, 0.8473], ["C", "2i", 0.3442, 0.2436, 0.3193], ["C", "2i", 0.4713, 0.7037, 0.9267], ["C", "2i", 0.4392, 0.2456, 0.4071], ["C", "2i", 0.505, 0.7598, 0.4642], ["C", "2i", 0.5172, 0.7718, 0.3817], ["H", "2i", 0.0475, 0.3234, 0.6918], ["H", "2i", 0.0677, 0.3356, 0.5425], ["H", "2i", 0.0359, 0.2105, 0.3516], ["H", "2i", 0.0962, 0.6641, 0.0571], ["H", "2i", 0.0988, 0.3231, 0.1878], ["H", "2i", 0.1553, 0.7041, 0.7718], ["H", "2i", 0.2143, 0.0183, 0.124], ["H", "2i", 0.3143, 0.749, 0.2627], ["H", "2i", 0.3924, 0.0413, 0.7761], ["H", "2i", 0.3226, 0.1956, 0.6389], ["H", "2i", 0.3882, 0.3734, 0.0493], ["H", "2i", 0.4782, 0.7354, 0.8635], ["H", "2i", 0.5067, 0.399, 0.8382], ["H", "2i", 0.4817, 0.8467, 0.9636], ["O", "2i", 0.2604, 0.582, 0.9333], ["O", "2i", 0.3313, 0.7207, 0.5717], ["O", "2i", 0.4674, 0.2622, 0.2678], ["N", "2i", 0.1186, 0.2227, 0.3039], ["N", "2i", 0.3287, 0.2217, 0.4669]], "relaxed_in": "r²SCAN+rVV10", "starting_structure": "a measured one from the Crystallography Open Database"}, "values": {"filled_shells": {"C 2p": {"electrons_per_atom": 2.7, "centre_eV": -5.02, "lower_mark_eV": -9.5, "upper_mark_eV": -1.0}, "H 1s": {"electrons_per_atom": 0.7, "centre_eV": -5.78, "lower_mark_eV": -9.9, "upper_mark_eV": -3.0}, "O 2p": {"electrons_per_atom": 4.3, "centre_eV": -4.49, "lower_mark_eV": -8.7, "upper_mark_eV": -1.1}, "N 2p": {"electrons_per_atom": 3.6, "centre_eV": -4.87, "lower_mark_eV": -9.9, "upper_mark_eV": -1.1}}, "shares_within_0.3_eV_of_the_valence_band_top_percent": {"C 2p": 68, "O 2p": 25, "N 2p": 3, "H 1s": 3, "the rest": 1}, "shares_within_0.3_eV_of_the_conduction_band_bottom_percent": {"C 2p": 58, "N 2p": 22, "O 2p": 16, "H 1s": 1, "the rest": 4}, "shares_of_the_highest_filled_state_percent": {"C 2p": 70, "O 2p": 25, "H 1s": 2, "N 2p": 1, "the rest": 1}, "shares_of_the_lowest_empty_state_percent": {"C 2p": 58, "N 2p": 21, "O 2p": 16, "H 1s": 1, "the rest": 4}}, "ground_state": {"method": "r²SCAN+rVV10", "program": "our DFT code", "energy_above_hull_meV_per_atom": 220, "magnetic_order": "none"}, "notes_on_the_results": {"notes": ["The remaining notes are on the crystal's structure and ground state.", "Its volume ends 7% smaller than in the measured structure from which it began. The calculation leaves out thermal and zero-point expansion."]}, "run_times": {"this_property": ["Our DFT code, r²SCAN+rVV10 single point with density of states (70 atoms, 60 k-points, 360-point k-mesh for the density of states): 2.6 min on 16 vCPUs (AMD EPYC)."]}}